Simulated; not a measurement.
{"formula": "NbSi2", "space_group": "P6_222", "property": "relaxed structure and ground state", "method": {"name": "r²SCAN", "program": "VASP 6.6.1", "in_general": "The crystal is relaxed with density functional theory in VASP, a plane-wave PAW code, using r²SCAN, a meta-GGA functional, with spin. DFT starts from a learned potential's guess (PET-MAD or PET-OMat) where that lies near the starting structure, and from the starting structure too where the guess goes far. A few collinear magnetic orders are tried wherever a moment survives, and the relaxation keeps the starting symmetry unless such an order lowers it. All this is at 0 K, for perfectly ordered crystals, without zero-point energy, spin–orbit coupling, a Hubbard U or long-range dispersion forces. VASP gives the energies, forces and stresses, and our own optimiser moves the atoms and the cell, with the stress corrected for the finite cutoff."}, "values": {"volume_Å3_per_atom": 14.56, "density_g_per_cm3": 5.67, "formation_energy_eV_per_atom": -0.53, "cohesive_energy_eV_per_atom": 5.78, "band_gap_eV": 0.0, "magnetic_order": "none"}, "structure": {"cell": {"a": 4.796, "c": 6.579}, "sites": [["Nb", "3c", 0.5, 0, 0], ["Si", "6i", 0.1583, 0.3166, 0]], "relaxed_in": "r²SCAN", "starting_structure": "a measured one from the Crystallography Open Database", "before_relaxation": {"space_group": "P6_222", "cell": {"a": 4.797, "c": 6.592}, "sites": [["Nb", "3c", 0.5, 0, 0], ["Si", "6i", 0.1593, 0.3186, 0]]}}, "measured": ["Measured at an unlisted temperature: a = 4.797 Å and c = 6.592 Å (Materials Research Society Symposia Proceedings 646 N4.3.1, 2001; COD 1532204). The relaxed volume is 0.2% smaller. In the measured cell, the relaxed fractional coordinates put every atom within 0.01 Å of its measured place."], "notes_on_the_results": {"notes": ["Relaxed NbSi₂: space group P6_222, 9 atoms in the primitive cell, 14.56 Å³ per atom, 5.67 g/cm³", "Neighbours: Nb has 10 Si (4 at 2.61, 4 at 2.73 and 2 at 2.84 Å) and 4 Nb at 3.25 Å. Si has 5 Si (2 at 2.56, 1 at 2.63 and 2 at 2.84 Å) and 5 Nb (2 at 2.61, 2 at 2.73 and 1 at 2.84 Å).", "Formation energy: −0.530 eV per atom, from bcc Nb (space group Im-3m) and Si (space group Fd-3m).", "Cohesive energy: 5.78 eV per atom, from free atoms. The elements' own are Nb 6.40, Si 4.67. These all leave out spin–orbit coupling, which usually lowers a free atom's energy more than a bound one's, and so would probably lower the crystal's cohesive energy by up to about 0.04 eV per atom.", "Magnetism: no moments. No lower state came from starting with parallel spins.", "Band gap (r²SCAN): none, so it is a metal. The density of states at the Fermi level, averaged over about 0.1 eV, is 0.34 per eV per atom."]}, "run_times": {"this_calculation": ["VASP, r²SCAN single point, 4 runs (9 atoms): from 69 s (245 k-points, light settings) to 2.5 min (245 k-points, spin-polarised, light settings) on 4 vCPUs (AMD EPYC), summing to 7.3 min.", "The learned potential PET-OMat, finite-difference Hessian to precondition DFT's relaxation, 2 runs (9 atoms): 7 to 9 s each on 4 vCPUs (AMD EPYC).", "VASP, r²SCAN relaxation (9 atoms, 245 k-points, 2 steps): 2.8 min on 4 vCPUs (AMD EPYC).", "VASP, r²SCAN relaxation (9 atoms, 486 k-points, 2 steps): 77 s on 16 vCPUs (AMD EPYC).", "VASP, r²SCAN single point with band energies (9 atoms, 384 k-points, bands at 100 k-points): 4.7 min on 4 vCPUs (AMD EPYC).", "Together these used 81 vCPU-minutes."]}}